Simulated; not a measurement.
{"material": "amorphous SiO₂/largely crystalline HfO₂ with an oxide layer of 75% Zr and 25% Al", "family": "dipole layers between amorphous silica and largely crystalline hafnia", "design": {"dopant": "Zr", "codopant": "Al", "share": 25}, "added_cations_1e14_per_cm2": {"Al": 1.81, "Zr": 5.44}, "method": "Learned potentials made this structure. NEP89 quenched the two films, and PET-MAD relaxed them, and then, with every mass set to 25 u, melted the middle of the stack at 5000 K, held it at 3200 K for 4.5 ps, cooled it to 1400 K in 9 ps and then to 100 K, and relaxed it. r²SCAN at 500 eV (PAW, Γ point, dipole correction) then relaxed it for up to 12 steps, towards 0.12 eV/Å. Atoms tagged 0 stayed where the potentials put them, and those tagged 2 moved as one body. The undoped stacks' and crystalline oxides' values were calculated beforehand in the DFT code, with the same PAW files. A threshold shift is the vacuum step of a blank, which is the same stack with a layer of HfO₂, less this stack's.", "check_against_measurements": "This method missed its check: for six elements, differences between mean shifts were 0.32 V off, where 0.25 was allowed and predicting no change gives 0.44. That supports a large change's direction, and not its size. The other quantities are unchecked. Measured with Al alone, in other stacks: +40 mV for each 10¹⁴/cm² (Suarez-Segovia et al., IEEE Electron Device Letters), and +0.12 V for 0.56 nm of its oxide (Zheng et al., IEEE Transactions on Electron Devices, 2022). No measured shift was compared for Zr.", "limits": "There is no silicon channel, gate metal or fixed charge, and the layer was put at the interface by hand. The potentials have no explicit long-range electrostatics. PET-MAD's energies favour large dipoles more than r²SCAN's do, so it probably exaggerates differences between layers. The slab's free faces can set its gap. The melt's height is fixed by an assumed volume for each oxide, which the added thickness mostly repeats.", "note": "This is one small glass. Its step scatters from glass to glass by 0.6 to 1.2 V, depending on the layer, so only the mean of many is a prediction. A state's shares are as the DFT code divides it among the atoms, and another division would give other shares.", "zero_of_the_shifts": "The blank only adds HfO₂ to HfO₂, which should shift nothing, yet its vacuum step lies 0.26 ± 0.05 V from that of the stack with no layer, for an unknown cause. So the zero of these shifts is unsure by about that much, and those from the blank were mostly more negative than the measured ones. This layer's mean shift is negative from the blank and positive from the stack with no layer, so the calculation doesn't show which way it moves a threshold.", "threshold_shift_of_all_cells_V": {"mean": -0.049, "standard_error": 0.066, "cells": 128, "mean_from_the_stack_with_no_layer": 0.216}, "r2SCAN": {"vacuum_step_hafnia_less_silica_eV": -1.859, "slab_gap_eV": 4.185, "highest_filled_state_shares": {"Si": 0.01, "O": 0.96, "Hf": 0.0, "Al": 0.0, "Zr": 0.03}, "lowest_empty_state_shares": {"Si": 0.01, "O": 0.38, "Hf": 0.19, "Al": 0.0, "Zr": 0.42}, "threshold_shift_V": -0.162, "largest_force_left_eV_per_angstrom": 0.078, "dopants": {"Al": {"effective_coordination_number": 4.12, "oxygen_bond_angstrom": 1.828, "share_of_its_oxygens_on_Si": 0.17, "share_of_its_oxygens_on_Hf": 0.5}, "Zr": {"effective_coordination_number": 5.32, "oxygen_bond_angstrom": 2.09, "share_of_its_oxygens_on_Si": 0.44, "share_of_its_oxygens_on_Hf": 0.4}}, "Si_O_Si_bridges": 42, "oxygens_on_one_Si": 12, "O_O_bonds": 0}, "structure_from_the_learned_potentials": {"cell_angstrom": [10.5, 10.5, 29.0], "elements": "Si O O Si O O Si O O O O O O O O O O O Si Si O Si O O O O Si Si O O Si O O Si Si O Si O Si Si O O O O Si Si O O O O O O O Si Si O O O Si Si Si O O Si O O O Si O O O Si O Hf Hf O Hf O O O Hf O O Hf O O O O O O Hf Hf Hf O O O O Hf O Hf Hf O O Hf Hf O O Hf O Hf Hf O Hf O Hf O Hf O O O O O Hf O O Hf O O O Hf O O O O O O O O O O O Hf O Hf O O O Al Zr O O O Zr O O O Zr Al Zr O O Zr O O O O Zr", "tags": "11011001011100100110111101100100010001010000011110010010001101101000101011122212211221222112121122221112122112222112111122112212112121122122111211111111111111111111111", "positions_angstrom": [[6.915, 2.462, 13.001], [3.61, 6.846, 9.687], [6.627, 9.704, 5.409], [0.269, 0.615, 11.239], [2.772, 7.21, 16.41], [6.718, 4.893, 7.603], [4.509, 2.993, 8.316], [5.873, 2.955, 9.203], [7.6, 8.615, 7.7], [9.639, 3.755, 16.404], [4.829, 5.965, 13.813], [7.284, 10.046, 10.23], [5.556, 5.339, 5.265], [1.045, 4.351, 5.926], [4.118, 9.54, 9.785], [8.348, 3.036, 8.266], [1.243, 9.675, 5.54], [7.676, 4.942, 9.97], [4.605, 8.02, 10.23], [0.204, 8.68, 6.316], [2.436, 6.31, 12.83], [7.86, 10.485, 11.716], [5.651, 3.358, 13.554], [0.709, 7.243, 10.203], [4.457, 6.346, 7.385], [9.186, 0.918, 11.443], [5.553, 4.662, 14.543], [7.862, 9.688, 6.485], [9.864, 2.401, 6.229], [9.58, 0.104, 14.729], [4.021, 10.445, 8.425], [7.293, 3.114, 5.818], [2.915, 6.08, 5.292], [0.717, 3.237, 9.901], [3.371, 5.82, 8.448], [4.822, 3.277, 6.736], [7.117, 3.914, 8.846], [0.443, 9.797, 10.349], [1.555, 5.878, 6.182], [3.872, 7.095, 13.114], [3.652, 4.265, 8.865], [3.831, 10.454, 5.305], [1.917, 5.953, 7.763], [3.85, 1.557, 8.515], [6.113, 4.17, 6.264], [0.367, 0.91, 14.197], [6.138, 7.792, 9.743], [7.406, 3.205, 11.668], [6.751, 0.906, 12.541], [1.891, 1.73, 6.158], [5.171, 9.845, 7.444], [9.667, 3.366, 10.31], [8.015, 0.734, 6.974], [0.844, 2.901, 6.662], [8.546, 4.169, 11.107], [9.223, 9.119, 5.808], [2.683, 10.059, 7.59], [0.941, 3.118, 8.276], [10.479, 8.508, 9.493], [7.451, 8.666, 9.34], [2.395, 0.167, 6.103], [3.261, 8.21, 14.14], [8.328, 9.226, 12.602], [8.362, 2.306, 6.795], [1.363, 4.502, 10.672], [4.749, 7.971, 5.386], [0.517, 7.113, 5.924], [4.431, 6.442, 5.771], [8.918, 8.11, 9.752], [0.293, 8.938, 7.923], [1.127, 1.796, 10.546], [5.069, 9.499, 5.844], [4.921, 9.152, 18.37], [6.429, 2.2, 19.632], [8.916, 0.395, 18.443], [3.733, 9.117, 21.915], [4.85, 7.369, 22.204], [6.215, 0.366, 23.676], [2.212, 4.151, 16.456], [3.732, 5.622, 21.916], [4.848, 0.368, 22.201], [7.671, 0.324, 19.961], [5.122, 0.461, 20.067], [7.514, 9.111, 23.305], [3.733, 2.12, 21.914], [10.409, 7.39, 20.059], [8.983, 5.615, 21.916], [6.26, 2.112, 21.718], [8.658, 0.362, 23.727], [2.366, 3.954, 19.296], [9.159, 7.209, 18.199], [2.265, 9.116, 23.309], [1.238, 5.601, 19.675], [3.409, 3.87, 23.728], [2.413, 0.391, 19.842], [5.165, 3.828, 20.098], [8.658, 3.86, 23.726], [4.848, 3.87, 22.202], [8.663, 7.364, 23.733], [7.51, 2.111, 23.302], [0.996, 2.679, 16.322], [5.801, 7.41, 16.801], [2.39, 9.465, 17.783], [2.262, 2.118, 23.304], [6.468, 9.118, 19.65], [0.966, 3.868, 23.678], [8.985, 9.111, 21.915], [1.133, 9.132, 19.511], [5.05, 2.109, 18.062], [10.102, 7.363, 22.207], [10.098, 3.863, 22.202], [1.014, 9.107, 21.725], [7.513, 5.612, 23.305], [10.376, 0.372, 20.018], [3.872, 0.421, 18.39], [3.414, 7.37, 23.735], [1.315, 2.119, 19.59], [7.358, 9.716, 17.643], [2.512, 1.918, 17.714], [0.735, 8.557, 15.354], [6.261, 9.11, 21.721], [6.221, 7.364, 23.678], [3.841, 3.74, 17.589], [7.901, 2.15, 18.119], [6.216, 3.866, 23.676], [2.262, 5.618, 23.308], [2.356, 7.274, 19.362], [1.01, 2.112, 21.72], [7.628, 3.911, 19.918], [9.012, 3.89, 18.419], [6.261, 5.613, 21.72], [10.406, 5.608, 18.19], [1.011, 5.612, 21.722], [10.376, 3.791, 20.048], [8.889, 7.158, 16.13], [3.409, 0.369, 23.726], [8.982, 2.111, 21.912], [0.465, 5.145, 14.408], [0.971, 7.363, 23.683], [0.967, 0.368, 23.677], [4.652, 5.486, 18.29], [6.325, 5.56, 19.583], [5.185, 7.324, 20.071], [10.099, 0.362, 22.203], [0.207, 2.529, 14.374], [7.76, 5.503, 17.983], [10.066, 9.112, 18.155], [6.099, 9.185, 16.422], [9.187, 4.223, 14.531], [7.105, 5.304, 14.877], [0.876, 0.407, 12.751], [4.533, 10.076, 16.144], [2.607, 9.409, 15.742], [7.674, 7.503, 19.522], [8.065, 2.658, 14.104], [4.863, 4.203, 15.905], [0.659, 6.069, 11.763], [7.152, 6.862, 15.804], [9.174, 8.681, 14.351], [10.446, 7.41, 13.262], [9.28, 5.026, 12.279], [3.965, 7.359, 18.019], [10.467, 2.01, 18.035], [1.59, 0.76, 15.331], [4.528, 7.834, 11.849], [7.123, 8.543, 15.031], [1.46, 6.783, 14.756]]}, "structure_after_r2SCAN": {"cell_angstrom": [10.5, 10.5, 29.0], "elements": "Si O O Si O O Si O O O O O O O O O O O Si Si O Si O O O O Si Si O O Si O O Si Si O Si O Si Si O O O O Si Si O O O O O O O Si Si O O O Si Si Si O O Si O O O Si O O O Si O Hf Hf O Hf O O O Hf O O Hf O O O O O O Hf Hf Hf O O O O Hf O Hf Hf O O Hf Hf O O Hf O Hf Hf O Hf O Hf O Hf O O O O O Hf O O Hf O O O Hf O O O O O O O O O O O Hf O Hf O O O Al Zr O O O Zr O O O Zr Al Zr O O Zr O O O O Zr", "tags": "11011001011100100110111101100100010001010000011110010010001101101000101011122212211221222112121122221112122112222112111122112212112121122122111211111111111111111111111", "positions_angstrom": [[7.103, 2.422, 12.933], [3.617, 6.848, 9.687], [6.627, 9.704, 5.409], [0.354, 0.541, 11.169], [3.022, 7.208, 16.293], [6.718, 4.893, 7.603], [4.509, 2.993, 8.316], [5.868, 2.97, 9.212], [7.6, 8.615, 7.7], [10.013, 3.868, 16.193], [5.108, 5.962, 13.682], [7.323, 9.978, 10.232], [5.556, 5.339, 5.265], [1.045, 4.351, 5.926], [4.148, 9.531, 9.772], [8.348, 3.036, 8.266], [1.243, 9.675, 5.54], [7.709, 4.946, 9.952], [4.661, 8.01, 10.16], [0.204, 8.68, 6.316], [2.679, 6.279, 12.747], [7.983, 10.45, 11.663], [5.864, 3.354, 13.466], [0.739, 7.142, 10.17], [4.457, 6.346, 7.385], [9.281, 0.897, 11.326], [5.859, 4.688, 14.406], [7.862, 9.688, 6.485], [9.864, 2.401, 6.229], [9.82, 0.124, 14.767], [4.021, 10.445, 8.425], [7.293, 3.114, 5.818], [2.915, 6.08, 5.292], [0.813, 3.194, 9.894], [3.371, 5.82, 8.448], [4.822, 3.277, 6.736], [7.117, 3.914, 8.846], [0.525, 9.701, 10.326], [1.555, 5.878, 6.182], [4.105, 7.058, 13.013], [3.652, 4.265, 8.865], [3.831, 10.454, 5.305], [1.917, 5.953, 7.763], [3.85, 1.557, 8.515], [6.113, 4.17, 6.264], [0.571, 0.898, 14.116], [6.168, 7.738, 9.641], [7.56, 3.126, 11.572], [6.898, 0.862, 12.521], [1.891, 1.73, 6.158], [5.171, 9.845, 7.444], [9.768, 3.39, 10.257], [8.015, 0.734, 6.974], [0.844, 2.901, 6.662], [8.633, 4.172, 11.033], [9.223, 9.119, 5.808], [2.683, 10.059, 7.59], [0.941, 3.118, 8.276], [10.519, 8.424, 9.477], [7.494, 8.615, 9.324], [2.395, 0.167, 6.103], [3.51, 8.17, 14.045], [8.55, 9.228, 12.533], [8.362, 2.306, 6.795], [1.513, 4.408, 10.693], [4.749, 7.971, 5.386], [0.517, 7.113, 5.924], [4.431, 6.442, 5.771], [8.954, 8.049, 9.729], [0.293, 8.938, 7.923], [1.208, 1.731, 10.493], [5.069, 9.499, 5.844], [5.255, 9.209, 18.164], [6.792, 2.261, 19.385], [9.27, 0.458, 18.188], [4.117, 9.184, 21.676], [5.235, 7.436, 21.965], [6.6, 0.433, 23.437], [2.546, 4.233, 16.224], [4.116, 5.689, 21.677], [5.232, 0.435, 21.962], [8.049, 0.382, 19.717], [5.498, 0.524, 19.826], [7.898, 9.178, 23.066], [4.117, 2.187, 21.675], [10.751, 7.454, 19.828], [9.368, 5.682, 21.677], [6.644, 2.179, 21.479], [9.042, 0.429, 23.488], [2.707, 4.023, 19.082], [9.514, 7.285, 18.005], [2.65, 9.183, 23.07], [1.589, 5.673, 19.446], [3.793, 3.937, 23.489], [2.781, 0.464, 19.62], [5.517, 3.874, 19.849], [9.042, 3.927, 23.487], [5.232, 3.938, 21.963], [9.047, 7.431, 23.494], [7.895, 2.178, 23.063], [1.337, 2.754, 16.093], [6.119, 7.419, 16.66], [2.708, 9.527, 17.584], [2.647, 2.185, 23.065], [6.828, 9.182, 19.412], [1.351, 3.935, 23.439], [9.369, 9.178, 21.676], [1.488, 9.204, 19.286], [5.406, 2.159, 17.83], [10.486, 7.43, 21.968], [10.482, 3.93, 21.964], [1.398, 9.174, 21.486], [7.897, 5.679, 23.066], [10.74, 0.451, 19.768], [4.23, 0.483, 18.154], [3.799, 7.437, 23.496], [1.669, 2.176, 19.357], [7.688, 9.74, 17.434], [2.861, 1.991, 17.489], [1.048, 8.597, 15.199], [6.646, 9.177, 21.482], [6.605, 7.431, 23.439], [4.171, 3.789, 17.416], [8.259, 2.215, 17.886], [6.601, 3.933, 23.437], [2.647, 5.686, 23.069], [2.699, 7.352, 19.193], [1.394, 2.179, 21.481], [7.977, 3.997, 19.663], [9.366, 3.96, 18.183], [6.645, 5.68, 21.481], [10.75, 5.684, 17.969], [1.395, 5.679, 21.483], [10.729, 3.86, 19.813], [9.252, 7.177, 15.93], [3.793, 0.436, 23.487], [9.366, 2.178, 21.673], [0.726, 5.135, 14.063], [1.356, 7.43, 23.444], [1.351, 0.435, 23.438], [4.945, 5.547, 18.121], [6.669, 5.637, 19.333], [5.542, 7.393, 19.844], [10.483, 0.429, 21.964], [0.438, 2.522, 14.196], [8.079, 5.584, 17.709], [10.41, 9.17, 17.935], [6.398, 9.192, 16.237], [9.442, 4.208, 14.321], [7.414, 5.315, 14.706], [0.964, 0.298, 12.676], [4.835, 10.099, 15.95], [2.886, 9.456, 15.551], [8.021, 7.545, 19.312], [8.278, 2.642, 14.008], [5.227, 4.262, 15.799], [0.83, 5.982, 11.759], [7.492, 6.833, 15.702], [9.455, 8.696, 14.247], [10.687, 7.422, 13.183], [9.368, 5.034, 12.202], [4.29, 7.412, 17.831], [10.816, 2.092, 17.802], [1.874, 0.796, 15.158], [4.725, 7.841, 11.771], [7.421, 8.505, 14.899], [1.718, 6.764, 14.662]]}, "run_times": ["melt and quench of 2 cells with the learned potential PET-MAD, 64 runs (167 atoms): 2,811 to 7,148 s each on 4 vCPUs (AMD EPYC, Intel Xeon).", "r²SCAN relaxation, 128 runs (167 atoms): 130 to 963 s each on 16 vCPUs (AMD EPYC, Intel Xeon).", "HSE06 single point, 4 runs (167 atoms): 444 to 1,041 s each on 16 vCPUs (AMD EPYC, Intel Xeon)."]}